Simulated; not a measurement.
{"material": "amorphous AlYO₃ on 4H-SiC", "family": "amorphous insulators on GaN and silicon carbide", "design": {"channel": "4H-SiC", "host": "Y", "guest": "Al", "share": 0.5, "nitrogen": 0}, "what": "one cell of amorphous AlYO₃", "formula": "Al22Y22O66", "method": "Quenched from the melt with the learned potential PET-MAD, which also gave the vibrations, and relaxed with its cell in r²SCAN (our DFT code). The gap with vibrations is from one snapshot, so its difference from the gap at rest is noisy. A gap is at Γ. It passes over one filled level for every 20 anions, and up to as many empty ones that are spread over fewer than ten atoms. The optical permittivity is from r²SCAN in VASP.", "check_against_measurements": {"summary": "Barriers for holes were compared with 18 photoemission values from three groups, mostly of simple oxides on GaN. A change of insulator within one group's values was 0.63 eV off, against 1.03 eV for predicting no change, but among the metal oxides alone it was hardly better than predicting no change. Barriers for electrons failed the same check (1.6 eV off, no better than no change), and oxynitrides, the interface's own dipole and the other properties are unchecked.", "properties": {"barrier for holes": {"bar": "missed, with an error in a change of 0.63 eV, where 0.5 was allowed and predicting no change gives 1.03", "least_change_taken_as_resolved": "0.65 eV"}}, "failed": {"barrier for electrons": "an error in a change of 1.63 eV, against a bar of 0.50 and 1.60 for predicting no change"}}, "known_limit": "Against 12 measured cases on GaN and SiC, ten of this method's conduction edges were within about 0.8 eV, as often high as low. MgO's was about 3 eV too low, and that of an oxide of Al and Ti 1.5 eV too high. So a change in the barrier for electrons between insulators was no better than predicting none.", "caveats": ["By our own rule, a cell is partly crystallised if its cations' strongest Bragg peak is over half a perfect crystal's. Glassy ones have 0.15 to 0.4 of it, and some lie between.", "The hybrid's gaps of these glasses can miss those of real films by about 2 eV either way. Silica's is 9.9 eV against a measured 8.9 (Afanas'ev and Stesmans, 2000), and MgO's barriers on GaN are 2.3 eV for holes and 0.1 for electrons, against a measured 1.2 and 2.8 (Supardan and colleagues, 2019)."], "quench_ps": 14.1, "partly_crystallised": false, "density_g_cm3": 4.022, "optical_permittivity_zz": 3.217, "gap_ev": {"r2scan": 4.417, "hse06": 5.413, "dielectric_dependent_pbe0": 6.716, "dielectric_dependent_pbe0_with_vibrations": 6.515}, "cations": {"Al": {"anions_around": 4.182, "median_bond_angstrom": 1.78}, "Y": {"anions_around": 6.364, "median_bond_angstrom": 2.305}}, "largest_force_left_ev_angstrom": 0.032, "structure_from_learned_potential": {"lattice_angstrom": [[11.417, 0.0, 0.0], [0.0, 11.417, 0.0], [0.0, 0.0, 11.417]], "sites_fractional": [["O", 0.3454, 0.8821, 0.8226], ["Y", 0.2879, 0.0202, 0.9708], ["O", 0.2236, 0.4323, 0.3999], ["O", 0.6003, 0.8979, 0.4779], ["O", 0.153, 0.1576, 0.9567], ["Y", 0.6869, 0.2766, 0.7347], ["Y", 0.9252, 0.1878, 0.485], ["Y", 0.9817, 0.6863, 0.3151], ["Al", 0.2322, 0.2343, 0.7294], ["O", 0.8887, 0.6413, 0.713], ["Al", 0.5256, 0.2753, 0.9631], ["O", 0.8679, 0.3401, 0.1439], ["O", 0.0098, 0.3678, 0.4883], ["O", 0.704, 0.7232, 0.881], ["O", 0.6498, 0.8104, 0.2133], ["O", 0.871, 0.5325, 0.3502], ["Al", 0.3928, 0.5563, 0.9745], ["O", 0.4993, 0.3292, 0.8081], ["Y", 0.418, 0.8216, 0.4985], ["O", 0.5777, 0.5608, 0.7717], ["Al", 0.2048, 0.5118, 0.7781], ["Al", 0.5179, 0.42, 0.1783], ["Al", 0.0056, 0.1342, 0.9727], ["O", 0.4796, 0.4713, 0.5875], ["O", 0.4526, 0.1808, 0.4011], ["O", 0.3874, 0.3646, 0.2431], ["O", 0.7322, 0.6102, 0.1096], ["Al", 0.6823, 0.9626, 0.2071], ["O", 0.1065, 0.8503, 0.3506], ["O", 0.7194, 0.4401, 0.6291], ["Y", 0.9654, 0.9605, 0.2653], ["Al", 0.9935, 0.0652, 0.7102], ["O", 0.0845, 0.1913, 0.7076], ["O", 0.8716, 0.8192, 0.4006], ["O", 0.9606, 0.7851, 0.1463], ["Y", 0.6694, 0.5405, 0.945], ["O", 0.7029, 0.6361, 0.4999], ["Al", 0.5944, 0.0023, 0.963], ["O", 0.1926, 0.5212, 0.6226], ["O", 0.7168, 0.3516, 0.9256], ["Al", 0.8558, 0.3696, 0.9936], ["O", 0.3818, 0.8695, 0.3171], ["O", 0.2476, 0.7624, 0.6194], ["O", 0.5868, 0.143, 0.8995], ["Y", 0.4635, 0.7875, 0.1546], ["Al", 0.1891, 0.6511, 0.5342], ["Al", 0.962, 0.5535, 0.8167], ["Al", 0.0369, 0.8976, 0.8717], ["O", 0.7965, 0.0308, 0.2819], ["O", 0.5465, 0.7228, 0.6193], ["O", 0.2046, 0.3622, 0.8165], ["Y", 0.4217, 0.1556, 0.2061], ["O", 0.3588, 0.9636, 0.6025], ["Al", 0.2554, 0.8945, 0.6989], ["Y", 0.283, 0.5385, 0.2486], ["O", 0.0373, 0.6549, 0.5051], ["O", 0.4979, 0.4486, 0.015], ["O", 0.573, 0.2742, 0.118], ["Y", 0.1185, 0.6909, 0.0457], ["O", 0.9976, 0.083, 0.1147], ["O", 0.3529, 0.5444, 0.8188], ["O", 0.5862, 0.9276, 0.8276], ["O", 0.2722, 0.6783, 0.4042], ["Y", 0.8785, 0.5149, 0.5516], ["Al", 0.8127, 0.7574, 0.7807], ["O", 0.2611, 0.7354, 0.1688], ["O", 0.9557, 0.0207, 0.5692], ["O", 0.2621, 0.2949, 0.5888], ["O", 0.3843, 0.2166, 0.0127], ["O", 0.4819, 0.5853, 0.2222], ["Y", 0.6841, 0.596, 0.2912], ["O", 0.0353, 0.1457, 0.3324], ["Al", 0.6124, 0.5594, 0.6122], ["Y", 0.7249, 0.2417, 0.231], ["O", 0.5859, 0.0723, 0.2481], ["O", 0.1291, 0.3034, 0.1667], ["Y", 0.5048, 0.7616, 0.8121], ["O", 0.6338, 0.4148, 0.2836], ["O", 0.2624, 0.5243, 0.0448], ["O", 0.9606, 0.0348, 0.8618], ["Y", 0.2327, 0.3223, 0.0089], ["Y", 0.4769, 0.0574, 0.732], ["O", 0.9522, 0.2726, 0.9192], ["O", 0.8694, 0.2017, 0.6957], ["Al", 0.4626, 0.4603, 0.7431], ["O", 0.0984, 0.9263, 0.7269], ["Y", 0.6142, 0.0893, 0.4471], ["O", 0.4707, 0.6855, 0.9848], ["O", 0.7569, 0.2224, 0.4191], ["O", 0.1045, 0.5978, 0.8578], ["O", 0.9212, 0.7991, 0.8838], ["O", 0.595, 0.1551, 0.6255], ["Al", 0.1154, 0.1533, 0.1979], ["Al", 0.9766, 0.2892, 0.7651], ["Y", 0.9631, 0.8323, 0.5577], ["Al", 0.1575, 0.3953, 0.5315], ["O", 0.8823, 0.5141, 0.9407], ["Al", 0.6777, 0.7869, 0.5474], ["O", 0.7853, 0.8326, 0.6494], ["Y", 0.7923, 0.7809, 0.0515], ["O", 0.9781, 0.4327, 0.7218], ["O", 0.0858, 0.5619, 0.2085], ["O", 0.3117, 0.1221, 0.7894], ["Y", 0.4008, 0.3465, 0.45], ["Al", 0.2437, 0.8046, 0.3062], ["O", 0.2464, 0.0776, 0.174], ["O", 0.1444, 0.872, 0.9732], ["Y", 0.005, 0.4004, 0.2735], ["O", 0.7148, 0.9644, 0.0527], ["O", 0.4664, 0.9626, 0.0491]]}, "structure_after_r2scan": {"lattice_angstrom": [[11.864, -0.04, -0.096], [-0.04, 11.07, 0.035], [-0.096, 0.035, 11.336]], "sites_fractional": [["O", 0.3222, 0.869, 0.8514], ["Y", 0.2737, 0.998, 0.9958], ["O", 0.2145, 0.4236, 0.3916], ["O", 0.5952, 0.896, 0.475], ["O", 0.16, 0.15, 0.9373], ["Y", 0.6897, 0.3021, 0.7391], ["Y", 0.9204, 0.1914, 0.4951], ["Y", 0.9912, 0.6914, 0.3163], ["Al", 0.217, 0.2291, 0.7256], ["O", 0.893, 0.6498, 0.7095], ["Al", 0.5033, 0.2686, 0.9714], ["O", 0.8717, 0.3448, 0.1464], ["O", 0.0097, 0.3741, 0.4897], ["O", 0.6999, 0.7172, 0.8749], ["O", 0.6516, 0.7966, 0.2266], ["O", 0.877, 0.5359, 0.3521], ["Al", 0.3887, 0.5562, 0.9687], ["O", 0.4692, 0.3057, 0.8066], ["Y", 0.4181, 0.8211, 0.4987], ["O", 0.5842, 0.5187, 0.7635], ["Al", 0.2119, 0.5187, 0.7707], ["Al", 0.5131, 0.4141, 0.1863], ["Al", 0.017, 0.1409, 0.9686], ["O", 0.4747, 0.4565, 0.5794], ["O", 0.4462, 0.164, 0.4098], ["O", 0.3865, 0.3554, 0.2482], ["O", 0.7375, 0.6018, 0.103], ["Al", 0.6852, 0.9531, 0.2137], ["O", 0.1163, 0.8533, 0.3258], ["O", 0.7205, 0.4414, 0.6068], ["Y", 0.9689, 0.9636, 0.258], ["Al", 0.0227, 0.0526, 0.7159], ["O", 0.0702, 0.2013, 0.7055], ["O", 0.8881, 0.8333, 0.3976], ["O", 0.9517, 0.784, 0.1473], ["Y", 0.6456, 0.5446, 0.9496], ["O", 0.6951, 0.6382, 0.4918], ["Al", 0.5821, 0.003, 0.9763], ["O", 0.2005, 0.5319, 0.6143], ["O", 0.7494, 0.3866, 0.9157], ["Al", 0.8772, 0.3953, 0.9987], ["O", 0.3842, 0.8755, 0.3138], ["O", 0.249, 0.794, 0.6073], ["O", 0.5891, 0.1514, 0.9164], ["Y", 0.4695, 0.7764, 0.1595], ["Al", 0.1889, 0.6719, 0.5331], ["Al", 0.9807, 0.5722, 0.8158], ["Al", 0.032, 0.8916, 0.8784], ["O", 0.8067, 0.0352, 0.2449], ["O", 0.542, 0.7073, 0.6195], ["O", 0.2134, 0.3638, 0.8125], ["Y", 0.4269, 0.1318, 0.2132], ["O", 0.4132, 0.9317, 0.6498], ["Al", 0.2671, 0.9179, 0.7131], ["Y", 0.2805, 0.5334, 0.2453], ["O", 0.0417, 0.6672, 0.5092], ["O", 0.4834, 0.4362, 0.0099], ["O", 0.5613, 0.2665, 0.1231], ["Y", 0.1132, 0.6737, 0.0443], ["O", 0.0162, 0.0884, 0.1113], ["O", 0.3588, 0.5479, 0.8089], ["O", 0.5644, 0.937, 0.8388], ["O", 0.2718, 0.6809, 0.4019], ["Y", 0.8803, 0.5135, 0.5525], ["Al", 0.8046, 0.7552, 0.7789], ["O", 0.2708, 0.733, 0.1599], ["O", 0.9574, 0.0223, 0.5827], ["O", 0.2485, 0.2926, 0.5859], ["O", 0.3756, 0.1939, 0.0094], ["O", 0.4774, 0.5774, 0.2144], ["Y", 0.6992, 0.5926, 0.2906], ["O", 0.0333, 0.1632, 0.3334], ["Al", 0.6067, 0.5482, 0.6025], ["Y", 0.7266, 0.2356, 0.2246], ["O", 0.5957, 0.0661, 0.2619], ["O", 0.1338, 0.3097, 0.1598], ["Y", 0.48, 0.7777, 0.8005], ["O", 0.6358, 0.4121, 0.2791], ["O", 0.2622, 0.522, 0.0362], ["O", 0.9662, 0.0376, 0.8605], ["Y", 0.237, 0.316, 0.0058], ["Y", 0.4768, 0.0917, 0.7507], ["O", 0.961, 0.2826, 0.921], ["O", 0.8545, 0.2428, 0.6828], ["Al", 0.4543, 0.4457, 0.736], ["O", 0.1024, 0.9176, 0.7381], ["Y", 0.611, 0.0933, 0.4609], ["O", 0.4776, 0.6811, 0.9777], ["O", 0.76, 0.2099, 0.4141], ["O", 0.1219, 0.6197, 0.841], ["O", 0.9121, 0.8007, 0.8805], ["O", 0.5973, 0.1662, 0.637], ["Al", 0.1209, 0.1589, 0.206], ["Al", 0.9667, 0.2998, 0.7643], ["Y", 0.9462, 0.8288, 0.5691], ["Al", 0.1537, 0.4023, 0.528], ["O", 0.9437, 0.5362, 0.9616], ["Al", 0.6635, 0.7828, 0.5506], ["O", 0.77, 0.8325, 0.6483], ["Y", 0.7951, 0.7769, 0.0468], ["O", 0.9912, 0.4469, 0.7231], ["O", 0.0915, 0.5629, 0.2116], ["O", 0.28, 0.0875, 0.7381], ["Y", 0.3827, 0.3332, 0.4501], ["Al", 0.2501, 0.8083, 0.2951], ["O", 0.2449, 0.078, 0.185], ["O", 0.1262, 0.8667, 0.9904], ["Y", 0.009, 0.3938, 0.2764], ["O", 0.6972, 0.9484, 0.0551], ["O", 0.4606, 0.9657, 0.0664]]}, "run_times": ["r²SCAN and HSE06 on the channel's crystal in our DFT code (8 atoms): 8 s on 16 vCPUs (Intel Xeon).", "melt, quench and vibrations of the glass with PET-MAD, 6 runs (110 atoms): 1,494 to 2,301 s each on 4 vCPUs (AMD EPYC).", "r²SCAN relaxation of the glass in our DFT code, 6 runs (110 atoms): 90 to 662 s each on 16 vCPUs (AMD EPYC, Intel Xeon).", "levels of the glass in our DFT code, once with HSE06 and twice with dielectric-dependent PBE0, 6 runs (110 atoms): 173 to 328 s each on 16 vCPUs (AMD EPYC, Intel Xeon).", "melt and quench of the insulator on the channel with PET-MAD, 10 runs (280 atoms): 1,130 to 1,272 s each on 16 vCPUs (AMD EPYC).", "r²SCAN relaxation of the stack in our DFT code, 10 runs (376 atoms): 143 to 517 s each on 16 vCPUs (AMD EPYC, Intel Xeon)."]}